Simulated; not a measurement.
{"material": "amorphous SiO₂/largely crystalline HfO₂ with an oxide layer of 75% Sr and 25% Ta", "family": "dipole layers between amorphous silica and largely crystalline hafnia", "design": {"dopant": "Sr", "codopant": "Ta", "share": 25}, "added_cations_1e14_per_cm2": {"Sr": 5.44, "Ta": 1.81}, "method": "Learned potentials made this structure. NEP89 quenched the two films, and PET-MAD relaxed them, and then, with every mass set to 25 u, melted the middle of the stack at 5000 K, held it at 3200 K for 4.5 ps, cooled it to 1400 K in 9 ps and then to 100 K, and relaxed it. r²SCAN at 500 eV (PAW, Γ point, dipole correction) then relaxed it for up to 12 steps, towards 0.12 eV/Å. Atoms tagged 0 stayed where the potentials put them, and those tagged 2 moved as one body. The undoped stacks' and crystalline oxides' values were calculated beforehand in the DFT code, with the same PAW files. A threshold shift is the vacuum step of a blank, which is the same stack with a layer of HfO₂, less this stack's.", "check_against_measurements": "This method missed its check: for six elements, differences between mean shifts were 0.32 V off, where 0.25 was allowed and predicting no change gives 0.44. That supports a large change's direction, and not its size. The other quantities are unchecked. Measured with Sr alone, in other stacks: the most negative of five caps of unknown dose (Kirsch et al., Applied Physics Letters, 2008), whose shifts were 0.25 to 0.6 V in size (Sivasubramani et al., VLSI Symposium 2007).", "limits": "There is no silicon channel, gate metal or fixed charge, and the layer was put at the interface by hand. The potentials have no explicit long-range electrostatics. PET-MAD's energies favour large dipoles more than r²SCAN's do, so it probably exaggerates differences between layers. The slab's free faces can set its gap. The melt's height is fixed by an assumed volume for each oxide, which the added thickness mostly repeats.", "note": "This is one small glass. Its step scatters from glass to glass by 0.6 to 1.2 V, depending on the layer, so only the mean of many is a prediction. A state's shares are as the DFT code divides it among the atoms, and another division would give other shares.", "zero_of_the_shifts": "The blank only adds HfO₂ to HfO₂, which should shift nothing, yet its vacuum step lies 0.26 ± 0.05 V from that of the stack with no layer, for an unknown cause. So the zero of these shifts is unsure by about that much, and those from the blank were mostly more negative than the measured ones.", "threshold_shift_of_all_cells_V": {"mean": -0.908, "standard_error": 0.078, "cells": 128, "mean_from_the_stack_with_no_layer": -0.643}, "r2SCAN": {"vacuum_step_hafnia_less_silica_eV": -1.835, "slab_gap_eV": 3.951, "highest_filled_state_shares": {"O": 0.94, "Si": 0.04, "Hf": 0.0, "Sr": 0.02, "Ta": 0.0}, "lowest_empty_state_shares": {"O": 0.39, "Si": 0.0, "Hf": 0.6, "Sr": 0.0, "Ta": 0.0}, "threshold_shift_V": -0.089, "largest_force_left_eV_per_angstrom": 0.059, "dopants": {"Sr": {"effective_coordination_number": 5.06, "oxygen_bond_angstrom": 2.547, "share_of_its_oxygens_on_Si": 0.45, "share_of_its_oxygens_on_Hf": 0.5}, "Ta": {"effective_coordination_number": 4.53, "oxygen_bond_angstrom": 1.915, "share_of_its_oxygens_on_Si": 0.0, "share_of_its_oxygens_on_Hf": 0.8}}, "Si_O_Si_bridges": 44, "oxygens_on_one_Si": 8, "O_O_bonds": 0}, "structure_from_the_learned_potentials": {"cell_angstrom": [10.5, 10.5, 29.0], "elements": "O O O O O Si O Si O O O O Si O Si O Si O Si O O O O Si O Si Si Si O Si O O O Si O Si Si O Si Si O O Si O O Si O Si O O O O O O O Si Si O O O O Si O O O O O O Si O O Si O O O O Hf O Hf Hf Hf Hf O O O O O O O Hf O O O O O O Hf O Hf Hf O O O O O O Hf O O O O Hf O Hf O O O Hf O Hf O O O O Hf O O O O O Hf Hf Hf O O Hf Hf O O Hf O Hf Hf Hf O O O O O O Sr Sr Sr Ta Ta O Sr O O Sr O Sr O", "tags": "1110100010101001100111111110100100011111110100100011001110100000010000101121112222212122212111212212111121221121212122222211221222121111121121121111111111111111111", "positions_angstrom": [[4.036, 1.908, 10.106], [2.464, 7.63, 9.696], [6.089, 2.944, 11.472], [7.817, 4.798, 7.898], [0.095, 3.453, 12.476], [1.522, 1.25, 6.147], [5.402, 3.393, 7.641], [4.64, 0.647, 6.278], [6.584, 10.28, 12.59], [2.52, 8.545, 5.327], [4.011, 4.791, 9.674], [1.077, 5.396, 6.628], [4.298, 0.531, 9.32], [9.558, 6.74, 7.859], [8.636, 4.002, 6.741], [9.365, 0.907, 8.879], [1.757, 7.408, 11.116], [3.071, 0.876, 6.033], [10.462, 2.067, 8.5], [2.501, 6.038, 11.674], [1.795, 8.788, 11.953], [8.153, 6.884, 10.008], [6.548, 1.846, 14.204], [9.261, 6.194, 11.064], [9.143, 1.56, 11.39], [0.612, 9.907, 12.213], [5.643, 0.705, 13.564], [1.106, 8.886, 6.044], [8.839, 5.965, 12.584], [4.436, 5.568, 5.646], [0.708, 10.421, 5.584], [0.569, 2.576, 9.923], [4.964, 9.688, 5.644], [10.241, 6.297, 6.439], [1.336, 2.779, 5.541], [6.405, 9.593, 11.123], [3.797, 5.098, 11.253], [7.661, 10.006, 10.232], [4.605, 2.455, 11.551], [9.05, 0.287, 10.335], [5.098, 5.796, 11.917], [9.443, 4.942, 9.986], [2.011, 4.146, 6.174], [10.106, 9.703, 10.919], [1.316, 8.785, 7.671], [4.153, 4.334, 8.125], [4.374, 1.337, 12.76], [5.995, 3.208, 6.116], [0.04, 7.7, 5.661], [4.352, 5.691, 7.266], [0.209, 6.943, 11.168], [10.432, 9.599, 13.632], [7.597, 3.036, 6.011], [9.241, 5.176, 5.772], [2.894, 10.243, 9.17], [0.199, 2.223, 11.494], [5.384, 7.244, 12.59], [9.753, 3.099, 7.482], [6.257, 8.031, 11.465], [5.626, 4.54, 5.252], [3.855, 8.33, 7.566], [4.02, 8.399, 5.936], [4.667, 7.1, 5.2], [5.421, 1.825, 5.512], [1.115, 1.322, 7.692], [5.128, 10.07, 10.31], [2.792, 3.655, 7.527], [5.012, 0.698, 7.862], [2.661, 8.774, 8.588], [3.067, 4.83, 5.132], [3.559, 3.677, 12.01], [8.626, 5.834, 8.827], [3.697, 2.636, 18.907], [6.041, 3.216, 19.645], [2.302, 2.038, 23.867], [2.304, 5.284, 20.094], [5.609, 6.924, 18.296], [5.787, 7.863, 16.606], [7.551, 8.435, 23.44], [2.3, 5.849, 22.345], [0.551, 8.436, 23.443], [0.551, 3.185, 23.442], [7.552, 6.962, 22.052], [9.269, 3.228, 20.043], [0.55, 9.687, 21.858], [9.025, 6.522, 15.852], [0.552, 1.714, 22.052], [5.802, 7.29, 23.866], [0.552, 4.437, 21.86], [4.621, 8.3, 15.053], [9.299, 9.729, 23.813], [9.033, 8.532, 19.288], [4.392, 0.046, 18.102], [6.767, 4.546, 15.247], [9.3, 2.038, 23.866], [8.25, 3.598, 17.792], [4.052, 8.435, 23.443], [7.55, 1.713, 22.052], [4.109, 9.448, 19.694], [5.8, 5.849, 22.344], [0.691, 3.162, 18.357], [9.76, 1.751, 16.512], [5.8, 5.687, 20.135], [9.347, 0.394, 20.255], [2.301, 7.289, 23.868], [9.248, 5.756, 20.24], [5.8, 0.6, 22.342], [9.301, 7.288, 23.868], [4.154, 5.419, 17.915], [0.927, 8.286, 18.029], [4.049, 4.435, 21.861], [0.491, 9.6, 19.628], [7.55, 9.686, 21.856], [2.315, 6.57, 17.436], [4.049, 9.685, 21.859], [6.073, 8.461, 19.508], [2.298, 9.73, 23.816], [2.3, 0.6, 22.343], [0.551, 6.963, 22.053], [9.301, 0.6, 22.341], [5.801, 2.039, 23.867], [5.8, 4.481, 23.818], [5.704, 2.182, 16.885], [5.714, 0.411, 20.256], [7.551, 3.185, 23.443], [4.051, 1.713, 22.053], [2.327, 10.274, 20.193], [4.051, 6.962, 22.056], [7.549, 4.436, 21.859], [2.298, 4.48, 23.819], [7.669, 4.502, 19.635], [9.301, 5.85, 22.343], [7.552, 9.828, 19.783], [9.659, 4.086, 15.273], [0.359, 5.874, 18.033], [9.508, 7.57, 17.574], [4.16, 4.384, 19.704], [9.3, 4.478, 23.816], [0.455, 0.465, 18.323], [9.473, 1.834, 18.543], [5.801, 9.731, 23.816], [0.366, 4.632, 19.69], [0.786, 3.27, 16.346], [4.051, 3.185, 23.444], [3.636, 7.731, 18.771], [2.879, 7.746, 15.937], [7.54, 6.015, 18.009], [5.15, 10.21, 14.775], [7.526, 0.838, 18.434], [9.133, 9.088, 16.388], [7.554, 0.658, 16.039], [8.475, 8.076, 14.09], [4.308, 3.281, 15.33], [8.2, 4.834, 16.277], [5.307, 1.675, 18.573], [4.032, 7.944, 13.122], [0.659, 5.364, 13.651], [1.12, 0.966, 12.049], [1.963, 4.996, 16.051], [0.849, 10.328, 15.951], [2.083, 2.097, 15.617], [7.896, 3.474, 12.858], [6.182, 7.266, 14.012]]}, "structure_after_r2SCAN": {"cell_angstrom": [10.5, 10.5, 29.0], "elements": "O O O O O Si O Si O O O O Si O Si O Si O Si O O O O Si O Si Si Si O Si O O O Si O Si Si O Si Si O O Si O O Si O Si O O O O O O O Si Si O O O O Si O O O O O O Si O O Si O O O O Hf O Hf Hf Hf Hf O O O O O O O Hf O O O O O O Hf O Hf Hf O O O O O O Hf O O O O Hf O Hf O O O Hf O Hf O O O O Hf O O O O O Hf Hf Hf O O Hf Hf O O Hf O Hf Hf Hf O O O O O O Sr Sr Sr Ta Ta O Sr O O Sr O Sr O", "tags": "1110100010101001100111111110100100011111110100100011001110100000010000101121112222212122212111212212111121221121212122222211221222121111121121121111111111111111111", "positions_angstrom": [[3.99, 1.916, 10.094], [2.514, 7.615, 9.686], [6.1, 2.913, 11.392], [7.817, 4.798, 7.898], [0.129, 3.4, 12.427], [1.522, 1.25, 6.147], [5.402, 3.393, 7.641], [4.64, 0.647, 6.278], [6.657, 10.147, 12.516], [2.52, 8.545, 5.327], [4.025, 4.767, 9.674], [1.077, 5.396, 6.628], [4.29, 0.547, 9.309], [9.558, 6.74, 7.859], [8.636, 4.002, 6.741], [9.371, 0.898, 8.852], [1.828, 7.375, 11.107], [3.071, 0.876, 6.033], [10.462, 2.067, 8.5], [2.579, 6.012, 11.671], [1.852, 8.744, 11.962], [8.203, 6.869, 10.037], [6.714, 1.764, 14.056], [9.345, 6.155, 11.04], [9.198, 1.468, 11.373], [0.666, 9.873, 12.157], [5.766, 0.619, 13.486], [1.106, 8.886, 6.044], [8.96, 5.902, 12.563], [4.436, 5.568, 5.646], [0.708, 10.421, 5.584], [0.59, 2.56, 9.909], [4.964, 9.688, 5.644], [10.241, 6.297, 6.439], [1.336, 2.779, 5.541], [6.44, 9.536, 11.024], [3.853, 5.041, 11.256], [7.738, 9.899, 10.174], [4.627, 2.406, 11.526], [9.101, 0.22, 10.286], [5.175, 5.709, 11.901], [9.472, 4.913, 9.949], [2.011, 4.146, 6.174], [10.206, 9.66, 10.832], [1.316, 8.785, 7.671], [4.153, 4.334, 8.125], [4.476, 1.264, 12.72], [5.995, 3.208, 6.116], [0.04, 7.7, 5.661], [4.352, 5.691, 7.266], [0.289, 6.9, 11.118], [10.459, 9.589, 13.569], [7.597, 3.036, 6.011], [9.241, 5.176, 5.772], [2.9, 10.231, 9.19], [0.245, 2.162, 11.465], [5.46, 7.199, 12.473], [9.753, 3.099, 7.482], [6.148, 7.974, 11.235], [5.626, 4.54, 5.252], [3.855, 8.33, 7.566], [4.02, 8.399, 5.936], [4.667, 7.1, 5.2], [5.421, 1.825, 5.512], [1.115, 1.322, 7.692], [5.192, 10.154, 10.278], [2.792, 3.655, 7.527], [5.012, 0.698, 7.862], [2.661, 8.774, 8.588], [3.067, 4.83, 5.132], [3.601, 3.632, 12.028], [8.626, 5.834, 8.827], [4.13, 2.459, 18.724], [6.462, 3.019, 19.493], [2.73, 1.829, 23.697], [2.729, 5.097, 19.909], [6.018, 6.746, 18.116], [6.135, 7.663, 16.417], [7.98, 8.226, 23.27], [2.728, 5.64, 22.175], [0.979, 8.227, 23.273], [0.98, 2.976, 23.272], [7.98, 6.753, 21.882], [9.677, 3.027, 19.892], [0.979, 9.478, 21.688], [9.504, 6.334, 15.695], [0.98, 1.505, 21.883], [6.23, 7.081, 23.696], [0.98, 4.228, 21.69], [4.868, 8.223, 14.978], [9.727, 9.52, 23.644], [9.451, 8.326, 19.197], [4.804, -0.129, 17.933], [7.186, 4.43, 15.098], [9.728, 1.829, 23.696], [8.65, 3.423, 17.647], [4.48, 8.226, 23.274], [7.978, 1.504, 21.882], [4.534, 9.268, 19.523], [6.229, 5.64, 22.174], [1.125, 2.919, 18.24], [10.181, 1.568, 16.375], [6.231, 5.495, 19.96], [9.764, 0.209, 20.088], [2.729, 7.08, 23.699], [9.675, 5.555, 20.069], [6.228, 0.391, 22.172], [9.729, 7.079, 23.698], [4.588, 5.22, 17.748], [1.327, 8.024, 17.967], [4.477, 4.226, 21.691], [0.91, 9.393, 19.477], [7.979, 9.477, 21.687], [2.707, 6.367, 17.341], [4.477, 9.476, 21.689], [6.5, 8.286, 19.303], [2.727, 9.521, 23.647], [2.728, 0.391, 22.173], [0.98, 6.754, 21.883], [9.729, 0.391, 22.171], [6.229, 1.83, 23.697], [6.228, 4.272, 23.649], [6.139, 2.043, 16.729], [6.144, 0.223, 20.085], [7.979, 2.976, 23.273], [4.479, 1.504, 21.884], [2.752, 10.082, 20.026], [4.479, 6.752, 21.886], [7.977, 4.227, 21.689], [2.726, 4.271, 23.65], [8.088, 4.312, 19.481], [9.73, 5.64, 22.174], [7.978, 9.641, 19.603], [10.05, 3.873, 15.189], [0.752, 5.609, 17.86], [9.897, 7.352, 17.484], [4.592, 4.193, 19.534], [9.729, 4.269, 23.646], [0.864, 0.234, 18.154], [9.897, 1.622, 18.4], [6.23, 9.522, 23.646], [0.786, 4.413, 19.532], [1.201, 3.091, 16.236], [4.479, 2.975, 23.274], [4.068, 7.537, 18.632], [3.169, 7.613, 15.878], [7.985, 5.873, 17.844], [5.296, 10.15, 14.725], [7.944, 0.639, 18.234], [9.476, 8.889, 16.36], [8.011, 0.648, 15.785], [8.666, 7.929, 14.11], [4.623, 3.188, 15.268], [8.618, 4.672, 16.147], [5.744, 1.492, 18.396], [4.138, 7.874, 13.108], [0.837, 5.261, 13.603], [1.191, 0.924, 12.006], [2.405, 4.794, 15.928], [1.215, 10.156, 15.789], [2.466, 1.906, 15.502], [7.952, 3.468, 12.694], [6.373, 7.247, 13.816]]}, "run_times": ["melt and quench of 2 cells with the learned potential PET-MAD, 64 runs (163 atoms): 2,571 to 5,003 s each on 4 vCPUs (AMD EPYC, Intel Xeon).", "r²SCAN relaxation, 128 runs (163 atoms): 130 to 856 s each on 16 vCPUs (AMD EPYC, Intel Xeon).", "HSE06 single point, 4 runs (163 atoms): 419 to 709 s each on 16 vCPUs (AMD EPYC, Intel Xeon)."]}